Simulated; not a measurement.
{"material": "amorphous SiO₂/largely crystalline HfO₂ with an oxide layer of 50% In and 50% Li", "family": "dipole layers between amorphous silica and largely crystalline hafnia", "design": {"dopant": "Li", "codopant": "In", "share": 50}, "added_cations_1e14_per_cm2": {"In": 3.63, "Li": 3.63}, "method": "Learned potentials made this structure. NEP89 quenched the two films, and PET-MAD relaxed them, and then, with every mass set to 25 u, melted the middle of the stack at 5000 K, held it at 3200 K for 4.5 ps, cooled it to 1400 K in 9 ps and then to 100 K, and relaxed it. r²SCAN at 500 eV (PAW, Γ point, dipole correction) then relaxed it for up to 12 steps, towards 0.12 eV/Å. Atoms tagged 0 stayed where the potentials put them, and those tagged 2 moved as one body. The undoped stacks' and crystalline oxides' values were calculated beforehand in the DFT code, with the same PAW files. A threshold shift is the vacuum step of a blank, which is the same stack with a layer of HfO₂, less this stack's.", "check_against_measurements": "This method missed its check: for six elements, differences between mean shifts were 0.32 V off, where 0.25 was allowed and predicting no change gives 0.44. That supports a large change's direction, and not its size. The other quantities are unchecked. No measured shift was compared for In. No measured shift was compared for Li.", "limits": "There is no silicon channel, gate metal or fixed charge, and the layer was put at the interface by hand. The potentials have no explicit long-range electrostatics. PET-MAD's energies favour large dipoles more than r²SCAN's do, so it probably exaggerates differences between layers. The slab's free faces can set its gap. The melt's height is fixed by an assumed volume for each oxide, which the added thickness mostly repeats.", "note": "This is one small glass. Its step scatters from glass to glass by 0.6 to 1.2 V, depending on the layer, so only the mean of many is a prediction. A state's shares are as the DFT code divides it among the atoms, and another division would give other shares.", "zero_of_the_shifts": "The blank only adds HfO₂ to HfO₂, which should shift nothing, yet its vacuum step lies 0.26 ± 0.05 V from that of the stack with no layer, for an unknown cause. So the zero of these shifts is unsure by about that much, and those from the blank were mostly more negative than the measured ones.", "threshold_shift_of_all_cells_V": {"mean": -0.662, "standard_error": 0.074, "cells": 127, "mean_from_the_stack_with_no_layer": -0.394}, "r2SCAN": {"vacuum_step_hafnia_less_silica_eV": -1.11, "slab_gap_eV": 2.879, "highest_filled_state_shares": {"O": 0.96, "Si": 0.0, "Hf": 0.01, "In": 0.02, "Li": 0.01}, "lowest_empty_state_shares": {"O": 0.56, "Si": 0.01, "Hf": 0.09, "In": 0.32, "Li": 0.02}, "threshold_shift_V": -0.814, "largest_force_left_eV_per_angstrom": 0.039, "dopants": {"In": {"effective_coordination_number": 4.22, "oxygen_bond_angstrom": 2.09, "share_of_its_oxygens_on_Si": 0.12, "share_of_its_oxygens_on_Hf": 0.88}, "Li": {"effective_coordination_number": 3.31, "oxygen_bond_angstrom": 2.027, "share_of_its_oxygens_on_Si": 0.5, "share_of_its_oxygens_on_Hf": 0.64}}, "Si_O_Si_bridges": 44, "oxygens_on_one_Si": 8, "O_O_bonds": 0}, "structure_from_the_learned_potentials": {"cell_angstrom": [10.5, 10.5, 28.0], "elements": "O O O O O Si O Si O O O O Si O Si O Si O Si O O O O Si O Si Si Si O Si O O O Si O Si Si O Si Si O O Si O O Si O Si O O O O O O O Si Si O O O O Si O O O O O O Si O O Si O O O O Hf O Hf Hf Hf Hf O O O O O O O Hf O O O O O O Hf O Hf Hf O O O O O O Hf O O O O Hf O Hf O O O Hf O Hf O O O O Hf O O O O O Hf Hf Hf O O Hf Hf O O Hf O Hf Hf Hf In O In Li Li In O O O O O O In Li O Li", "tags": "1110100010101001100111111110100100011111110100100011001110100000010000101121112222212122212111212212111121221121212122222211221222121111121121121111111111111111", "positions_angstrom": [[4.011, 1.966, 9.853], [0.821, 9.144, 13.8], [6.091, 5.805, 11.282], [7.817, 4.798, 7.828], [0.197, 4.385, 11.916], [1.522, 1.25, 6.077], [5.402, 3.393, 7.571], [4.64, 0.647, 6.208], [3.747, 1.066, 12.269], [2.52, 8.545, 5.257], [4.237, 4.717, 9.59], [1.077, 5.396, 6.558], [4.544, 0.516, 9.332], [9.558, 6.74, 7.789], [8.636, 4.002, 6.672], [9.738, 0.878, 9.26], [3.318, 7.471, 10.925], [3.071, 0.876, 5.963], [10.462, 2.067, 8.43], [2.333, 7.551, 9.595], [2.538, 8.415, 11.977], [7.31, 6.836, 9.214], [4.734, 9.608, 14.472], [10.238, 5.719, 12.709], [10.41, 1.726, 11.682], [0.924, 8.632, 12.304], [6.821, 10.046, 11.456], [1.106, 8.886, 5.974], [8.699, 5.65, 13.13], [4.436, 5.568, 5.576], [0.708, 10.421, 5.514], [0.611, 3.055, 9.551], [4.964, 9.688, 5.574], [10.241, 6.297, 6.37], [1.336, 2.779, 5.471], [7.777, 6.276, 14.354], [4.707, 5.012, 11.102], [8.257, 0.254, 11.194], [3.695, 2.36, 11.396], [9.793, 0.447, 10.84], [3.448, 5.975, 11.635], [9.512, 5.464, 9.978], [2.011, 4.146, 6.104], [0.219, 9.642, 11.191], [1.316, 8.785, 7.601], [4.153, 4.334, 8.056], [2.249, 3.107, 11.569], [5.995, 3.208, 6.047], [0.04, 7.7, 5.592], [4.352, 5.691, 7.197], [0.249, 7.125, 12.0], [7.405, 7.782, 13.932], [7.597, 3.036, 5.941], [9.241, 5.176, 5.702], [3.207, 10.047, 9.339], [0.673, 3.07, 11.149], [6.388, 7.218, 10.468], [9.753, 3.099, 7.413], [7.054, 8.448, 11.258], [5.626, 4.54, 5.182], [3.855, 8.33, 7.496], [4.02, 8.399, 5.866], [4.667, 7.1, 5.13], [5.421, 1.825, 5.442], [1.115, 1.322, 7.622], [5.752, 0.028, 10.295], [2.792, 3.655, 7.457], [5.012, 0.698, 7.792], [2.661, 8.774, 8.518], [3.067, 4.83, 5.062], [4.694, 3.598, 11.879], [8.626, 5.834, 8.758], [6.491, 10.472, 12.962], [4.526, 5.135, 17.054], [2.203, 1.988, 22.937], [4.104, 7.787, 18.057], [1.923, 7.093, 18.052], [5.605, 5.526, 19.358], [7.453, 8.385, 22.51], [2.201, 5.799, 21.414], [0.452, 8.386, 22.512], [0.453, 3.135, 22.512], [7.453, 6.912, 21.122], [7.542, 7.802, 18.21], [0.452, 9.637, 20.928], [2.051, 8.602, 19.254], [0.453, 1.664, 21.122], [5.704, 7.24, 22.936], [0.453, 4.387, 20.929], [7.68, 3.965, 18.925], [9.2, 9.679, 22.883], [3.305, 4.448, 14.537], [4.082, 2.648, 16.895], [0.565, 0.392, 17.029], [9.202, 1.988, 22.936], [0.73, 5.521, 14.007], [3.953, 8.385, 22.513], [7.452, 1.662, 21.122], [3.812, 9.664, 18.85], [5.702, 5.799, 21.414], [2.34, 3.044, 18.841], [2.242, 5.579, 19.252], [7.425, 5.246, 17.423], [9.388, 3.033, 18.595], [2.202, 7.238, 22.938], [0.507, 5.662, 17.307], [5.702, 0.55, 21.411], [9.202, 7.238, 22.937], [5.554, 0.142, 19.232], [2.429, 6.967, 16.068], [3.95, 4.385, 20.931], [9.08, 6.649, 17.534], [7.452, 9.636, 20.926], [1.702, 5.055, 15.59], [3.95, 9.635, 20.929], [5.834, 7.759, 15.993], [2.2, 9.68, 22.886], [2.202, 0.55, 21.413], [0.453, 6.913, 21.123], [9.202, 0.55, 21.411], [5.702, 1.989, 22.937], [5.702, 4.431, 22.888], [0.01, 8.128, 17.849], [1.202, 3.393, 16.632], [7.452, 3.134, 22.512], [3.953, 1.663, 21.123], [5.567, 2.251, 14.654], [3.952, 6.912, 21.126], [7.45, 4.386, 20.929], [2.199, 4.43, 22.889], [6.856, 9.47, 14.808], [9.203, 5.799, 21.413], [5.057, 4.018, 15.345], [8.621, 0.159, 14.608], [5.987, 2.929, 18.683], [2.293, 1.654, 17.139], [4.246, 3.935, 18.726], [9.202, 4.428, 22.885], [2.213, 0.534, 19.162], [5.884, 6.65, 17.629], [5.703, 9.68, 22.885], [0.447, 9.895, 18.763], [0.582, 4.083, 18.704], [3.952, 3.134, 22.513], [3.872, 8.447, 15.834], [6.762, 10.353, 16.662], [0.118, 0.201, 14.954], [5.61, 1.335, 17.322], [7.275, 1.537, 13.798], [7.399, 9.873, 18.564], [9.279, 5.544, 19.28], [8.816, 6.465, 15.606], [6.535, 5.223, 14.662], [4.8, 7.751, 10.318], [2.041, 1.266, 15.057], [9.178, 0.149, 19.27], [3.937, 0.964, 14.262], [2.436, 4.696, 12.789], [3.484, 10.318, 16.971], [0.351, 6.715, 9.82]]}, "structure_after_r2SCAN": {"cell_angstrom": [10.5, 10.5, 28.0], "elements": "O O O O O Si O Si O O O O Si O Si O Si O Si O O O O Si O Si Si Si O Si O O O Si O Si Si O Si Si O O Si O O Si O Si O O O O O O O Si Si O O O O Si O O O O O O Si O O Si O O O O Hf O Hf Hf Hf Hf O O O O O O O Hf O O O O O O Hf O Hf Hf O O O O O O Hf O O O O Hf O Hf O O O Hf O Hf O O O O Hf O O O O O Hf Hf Hf O O Hf Hf O O Hf O Hf Hf Hf In O In Li Li In O O O O O O In Li O Li", "tags": "1110100010101001100111111110100100011111110100100011001110100000010000101121112222212122212111212212111121221121212122222211221222121111121121121111111111111111", "positions_angstrom": [[4.003, 1.952, 9.877], [0.712, 9.074, 13.78], [6.072, 5.782, 11.285], [7.817, 4.798, 7.828], [0.073, 4.268, 11.945], [1.522, 1.25, 6.077], [5.402, 3.393, 7.571], [4.64, 0.647, 6.208], [3.705, 1.052, 12.299], [2.52, 8.545, 5.257], [4.227, 4.706, 9.592], [1.077, 5.396, 6.558], [4.544, 0.513, 9.336], [9.558, 6.74, 7.789], [8.636, 4.002, 6.672], [9.736, 0.861, 9.246], [3.294, 7.452, 10.93], [3.071, 0.876, 5.963], [10.462, 2.067, 8.43], [2.327, 7.546, 9.589], [2.49, 8.375, 11.983], [7.302, 6.821, 9.224], [4.682, 9.524, 14.501], [10.194, 5.629, 12.735], [10.452, 1.613, 11.672], [0.866, 8.556, 12.295], [6.806, 10.016, 11.469], [1.106, 8.886, 5.974], [8.661, 5.595, 13.176], [4.436, 5.568, 5.576], [0.708, 10.421, 5.514], [0.594, 3.035, 9.569], [4.964, 9.688, 5.574], [10.241, 6.297, 6.37], [1.336, 2.779, 5.471], [7.721, 6.192, 14.401], [4.685, 4.993, 11.107], [8.245, 0.214, 11.185], [3.668, 2.343, 11.419], [9.783, 0.376, 10.812], [3.423, 5.953, 11.634], [9.505, 5.455, 9.979], [2.011, 4.146, 6.104], [0.164, 9.528, 11.141], [1.316, 8.785, 7.601], [4.153, 4.334, 8.056], [2.224, 3.102, 11.581], [5.995, 3.208, 6.047], [0.04, 7.7, 5.592], [4.352, 5.691, 7.197], [0.236, 7.025, 12.01], [7.324, 7.692, 13.972], [7.597, 3.036, 5.941], [9.241, 5.176, 5.702], [3.202, 10.047, 9.338], [0.648, 3.002, 11.169], [6.369, 7.196, 10.474], [9.753, 3.099, 7.413], [7.032, 8.417, 11.276], [5.626, 4.54, 5.182], [3.855, 8.33, 7.496], [4.02, 8.399, 5.866], [4.667, 7.1, 5.13], [5.421, 1.825, 5.442], [1.115, 1.322, 7.622], [5.744, 0.01, 10.301], [2.792, 3.655, 7.457], [5.012, 0.698, 7.792], [2.661, 8.774, 8.518], [3.067, 4.83, 5.062], [4.666, 3.584, 11.892], [8.626, 5.834, 8.758], [6.469, 10.424, 12.98], [4.478, 4.991, 17.102], [2.141, 1.816, 22.994], [4.051, 7.642, 18.129], [1.864, 6.948, 18.104], [5.549, 5.372, 19.404], [7.39, 8.213, 22.568], [2.139, 5.627, 21.472], [0.39, 8.214, 22.57], [0.391, 2.963, 22.57], [7.391, 6.74, 21.18], [7.479, 7.654, 18.266], [0.39, 9.465, 20.985], [1.989, 8.452, 19.305], [0.391, 1.492, 21.18], [5.641, 7.068, 22.994], [0.391, 4.215, 20.987], [7.615, 3.833, 18.971], [9.138, 9.507, 22.941], [3.264, 4.341, 14.578], [4.034, 2.505, 16.925], [0.528, 0.245, 17.074], [9.139, 1.816, 22.993], [0.71, 5.419, 14.014], [3.891, 8.213, 22.571], [7.389, 1.491, 21.179], [3.745, 9.514, 18.912], [5.64, 5.627, 21.472], [2.278, 2.901, 18.874], [2.167, 5.433, 19.304], [7.366, 5.106, 17.463], [9.323, 2.904, 18.627], [2.14, 7.067, 22.996], [0.444, 5.527, 17.345], [5.639, 0.378, 21.469], [9.14, 7.066, 22.995], [5.495, -0.015, 19.288], [2.386, 6.831, 16.12], [3.888, 4.213, 20.988], [9.023, 6.507, 17.589], [7.39, 9.464, 20.984], [1.646, 4.935, 15.622], [3.888, 9.463, 20.986], [5.756, 7.635, 16.041], [2.138, 9.508, 22.944], [2.139, 0.378, 21.47], [0.39, 6.741, 21.181], [9.14, 0.378, 21.468], [5.64, 1.817, 22.994], [5.639, 4.259, 22.946], [-0.06, 7.984, 17.917], [1.154, 3.272, 16.663], [7.39, 2.963, 22.57], [3.89, 1.491, 21.181], [5.55, 2.157, 14.693], [3.89, 6.74, 21.184], [7.388, 4.214, 20.987], [2.137, 4.258, 22.947], [6.795, 9.386, 14.838], [9.14, 5.627, 21.471], [5.015, 3.912, 15.388], [8.561, 0.072, 14.655], [5.926, 2.784, 18.737], [2.243, 1.522, 17.177], [4.189, 3.792, 18.778], [9.14, 4.256, 22.943], [2.156, 0.384, 19.221], [5.822, 6.523, 17.674], [5.64, 9.509, 22.943], [0.388, 9.745, 18.814], [0.516, 3.943, 18.747], [3.89, 2.962, 22.571], [3.819, 8.354, 15.88], [6.706, 10.204, 16.708], [0.065, 0.109, 14.996], [5.554, 1.183, 17.379], [7.265, 1.463, 13.853], [7.34, 9.728, 18.616], [9.214, 5.393, 19.334], [8.748, 6.387, 15.658], [6.49, 5.128, 14.699], [4.779, 7.734, 10.333], [1.998, 1.144, 15.098], [9.121, -0.003, 19.327], [3.907, 0.893, 14.289], [2.436, 4.672, 12.838], [3.443, 10.183, 17.029], [0.331, 6.714, 9.896]]}, "run_times": ["melt and quench of 2 cells with the learned potential PET-MAD, 64 runs (160 atoms): 4,083 to 8,524 s each on 4 vCPUs (AMD EPYC).", "r²SCAN relaxation, 127 runs (160 atoms): 105 to 904 s each on 16 vCPUs (AMD EPYC, Intel Xeon).", "HSE06 single point, 4 runs (160 atoms): 442 to 1,433 s each on 16 vCPUs (AMD EPYC, Intel Xeon)."]}